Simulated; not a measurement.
{"formula": "Mg3SeS2", "space_group": "Cc", "property": "lattice thermal conductivity", "of": {"temperature_K": 300}, "method": {"name": "the phonons' Boltzmann equation with three-phonon, four-phonon and isotope scattering, and wave-like tunnelling between branches, on forces from r²SCAN", "program": "The DFT code, phono3py 4.13 and FourPhonon 1.3, with our own scripts for the force constants", "known_error": "In our test of r²SCAN near 300 K on 44 crystals that are bonded in three dimensions, it lay typically 13% above single crystals' measured values and 50% above polycrystals', and one in ten was off by a factor of 2."}, "notes": ["Se and S are ordered here on sites with like surroundings, over which a real sample may mix them at random. The conductivity is the ordered model's. Scattering by disorder is left out, so the disordered alloy's may be several times lower, above all where it mixes unlike masses.", "The conductivity is a mean over directions, for the perfect lattice as it is at 0 K, whether or not that survives to this temperature.", "The force constants were fitted to the forces in 142 randomly displaced supercells, with Born charges found by perturbation theory with r²SCAN.", "The strongest bonds set the cubic forces' share, which says little of a loosely held atom.", "The carriers' medians are weighted by the heat that each mode carries, and that of the free path needn't be the product of the other two. These medians follow whichever modes still carry the heat, so more scattering can raise them.", "Branches are counted from the lowest at each wavevector.", "The phonons' mesh has 810 wavevectors, and a listed mode's share of the heat is that of all its equivalent wavevectors together. The modes nearest Γ also stand for the longer waves that the mesh misses, so their shares, and those of the lowest frequencies, depend on the mesh.", "Tunnelling between branches is in the conductivity, and is left out of the shares of the heat and of the medians.", "The grains' walls are taken to scatter every phonon. The values by axis within one grain have the bulk crystal's tunnelling.", "This cell is nearly made up of copies of a smaller one, whose branches it folds together, so tunnelling's share isn't settled. In our test, on structures that a learned potential relaxed and with its forces, practically pure MgO, Si and AlN in cells of 16 to 64 atoms got 11 to 25% less conductivity than in their own cells, and up to 22% of it counted as tunnelling, against under 1%.", "An element's sites are numbered in the order in which the structure lists them.", "Wavevectors q are in the reciprocal axes of the conventional cell. After ≡ comes the shortest equivalent one.", "The remaining notes are on the crystal's structure and ground state.", "The gap in r²SCAN is typically 20 to 30% too narrow, by our tests."], "structure": {"cell": {"a": 7.048, "b": 12.214, "c": 7.043, "beta": 109.4}, "sites": [["Mg", "4a", 0, 0.0828, 0], ["Mg", "4a", 0.0153, 0.2435, 0.5009], ["Mg", "4a", 0.0179, 0.4105, 0.013], ["Se", "4a", 0.3858, 0.0851, 0.1286], ["S", "4a", 0.3856, 0.2524, 0.6301], ["S", "4a", 0.3863, 0.4172, 0.1297]], "relaxed_in": "r²SCAN", "starting_structure": "a calculated one from the Alexandria database"}, "values": {"conductivity_W_per_m_K": 13, "conductivity_by_axis_W_per_m_K": {"a": 14, "b": 12, "c": 14}, "principal_conductivities_W_per_m_K": [12, 14, 15], "isotopically_pure_conductivity_W_per_m_K": 14, "conductivity_in_100_nm_grains_W_per_m_K": 6.9, "conductivity_by_axis_within_one_100_nm_grain_W_per_m_K": {"a": 7.2, "b": 6.1, "c": 7.5}, "frequency_below_which_heat_is_carried_in_100_nm_grains_cm-1": {"50%": 74, "90%": 173}, "percent_of_heat_by_the_lowest_three_branches_in_100_nm_grains": 52, "lattice_thermal_diffusivity_mm2_per_s": 8.7, "isochoric_heat_capacity_MJ_per_m3_K": 1.55, "heat_carriers": {"median_free_path_nm": 100, "median_speed_km_per_s": 3.0, "median_lifetime_ps": 32, "percent_of_heat_capacity_that_carries_half_the_heat": 1.3}, "frequency_below_which_heat_is_carried_cm-1": {"50%": 54, "90%": 143}, "percent_of_heat_by_frequency_cm-1": {"0 to 40": 30, "40 to 60": 27, "60 to 80": 17, "80 to 100": 6, "100 to 120": 4, "120 to 140": 5, "140 to 160": 4, "160 to 180": 2, "over 180": 5}, "percent_of_heat_by_branch": {"1": 25, "2": 27, "3": 20, "4": 3, "5": 2, "6": 1, "7 to 36": 21}, "modes_that_carry_the_most_heat": [{"branch": 3, "at": "q = (0, 1/5, 0)", "equivalent_wavevectors": 2, "frequency_cm-1": 32, "speed_km_per_s": 5.8, "lifetime_ps": 140, "percent_of_heat": 2.3}, {"branch": 3, "at": "q = (1/9, 1/5, 0)", "equivalent_wavevectors": 4, "frequency_cm-1": 44, "speed_km_per_s": 5.6, "lifetime_ps": 70, "percent_of_heat": 1.9}, {"branch": 3, "at": "q = (0, 1/5, 1/9)", "equivalent_wavevectors": 4, "frequency_cm-1": 43, "speed_km_per_s": 5.5, "lifetime_ps": 68, "percent_of_heat": 1.8}, {"branch": 3, "at": "q = (1/9, 0, 0)", "equivalent_wavevectors": 2, "frequency_cm-1": 35, "speed_km_per_s": 6.2, "lifetime_ps": 88, "percent_of_heat": 1.7}, {"branch": 3, "at": "q = (0, 0, 1/9)", "equivalent_wavevectors": 2, "frequency_cm-1": 35, "speed_km_per_s": 6.2, "lifetime_ps": 83, "percent_of_heat": 1.6}, {"branch": 2, "at": "q = (1/9, 1/5, 0)", "equivalent_wavevectors": 4, "frequency_cm-1": 26, "speed_km_per_s": 3.7, "lifetime_ps": 120, "percent_of_heat": 1.4}, {"branch": 3, "at": "q = (1/9, 1/5, −1/9)", "equivalent_wavevectors": 4, "frequency_cm-1": 52, "speed_km_per_s": 6.0, "lifetime_ps": 41, "percent_of_heat": 1.2}, {"branch": 2, "at": "q = (1/9, 0, −1/9)", "equivalent_wavevectors": 2, "frequency_cm-1": 21, "speed_km_per_s": 3.3, "lifetime_ps": 220, "percent_of_heat": 1.2}], "heat_capacity_weighted_anharmonic_linewidth_percent_of_frequency": 0.69, "cubic_forces_at_classical_thermal_displacements_percent_of_harmonic": 21, "four_phonon_percent_of_heat_carrying_phonons_scattering": 8, "tunnelling_percent_of_conductivity": null}, "ground_state": {"method": "r²SCAN", "program": "dft", "energy_above_hull_meV_per_atom": 27, "magnetic_order": "none"}, "notes_on_the_results": {"notes": ["The direction of the lowest principal value lies along b.", "The conductivity would be 10% higher without four-phonon scattering, and 2% lower in the relaxation-time approximation.", "Our own correction for the longest sound waves, which phono3py's mesh samples poorly, gives 10% of the conductivity.", "By the fitted force constants, the lowest optical mode at Γ is 71 cm⁻¹, moving the atoms mostly along a, with 53% of its kinetic energy on Se, 29% on Mg (14% on Mg1) and 17% on S; and the lowest mode of the waves that double the cell, at the zone-boundary point q = (1, 0, 0) ≡ (0, 1, 0), is 52 cm⁻¹, with 59% of its kinetic energy on Se, 27% on Mg (16% on Mg3 and 11% on Mg1) and 13% on S (12% on S2).", "A separate calculation of its harmonic spectrum, by frozen waves, found no imaginary mode at its own wavevectors."]}, "run_times": {"this_property": ["Drawing of randomly displaced supercells: 1 s on 4 vCPUs (Intel Xeon).", "r²SCAN single point, 106 runs: from 5 s (36 atoms, 9 k-points) to 23 s (48 atoms, 9 k-points) on 16 vCPUs, summing to 21 min.", "r²SCAN single point, 37 runs: from 10 s (36 atoms, 2×2×2 k-mesh) to 2.0 min (48 atoms, 2×2×2 k-mesh) on 4 vCPUs, summing to 21 min.", "r²SCAN single point, 3 runs (60 atoms): from 3 s to 3 s (both of those: 2×2×2 k-mesh) on one H100 GPU, summing to 9 s.", "r²SCAN DFPT permittivity and Born charges with their ground state (12 atoms, 36 k-points, further k-points of its own for the field's response): 53 s on 4 vCPUs (AMD EPYC).", "phono3py and FourPhonon, phonon Boltzmann transport with three-phonon scattering and randomly sampled four-phonon processes, after a fit of force constants to given forces (12 atoms, 810 three-phonon q-points): 20 min on 16 vCPUs (AMD EPYC).", "Together these used 12 vCPU-hours and 9 s of an H100."]}}